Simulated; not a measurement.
{"formula": "Mn3CuN", "space_group": "Pm-3m", "property": "magnetocrystalline anisotropy and orbital moments", "method": {"name": "r²SCAN with spin–orbit coupling, by second variation with a local stand-in for r²SCAN's exchange–correlation kernel in the spins' response", "program": "dft", "known_error": "We haven't tested its orbital moments against measurements."}, "notes": ["Orbital moments are means over a site's atoms, within atomic spheres, in second variation, and positive where parallel to the atom's spin.", "The finest k-mesh has 686 points, with 46 empty bands and a smearing of 0.1 eV.", "The remaining notes are on the crystal's structure and ground state.", "r²SCAN can give a metal moments that are too large, or that the real one lacks, and can choose the wrong order.", "r²SCAN's large moments on Mn made several metals' volumes over 5% too large in our tests."], "caution": "The crystal's structure or ground state is in some doubt; see the notes after the results.", "structure": {"cell": {"a": 3.936}, "sites": [["Mn", "3c", 0, 0.5, 0.5], ["Cu", "1a", 0, 0, 0], ["N", "1b", 0.5, 0.5, 0.5]], "relaxed_in": "r²SCAN", "starting_structure": "a calculated one from the Materials Project"}, "values": {"anisotropy_constant_MJ_per_m3": null, "spin_magnetisation_T": 2.04, "orbital_moments_μB": {"spins along a": {"Cu": 0.018}}}, "ground_state": {"method": "r²SCAN", "program": "dft", "energy_above_hull_meV_per_atom": 24, "magnetic_order": "ferromagnetic", "kind_of_order_is_decided_in_this_method": false}, "notes_on_the_results": {"notes": ["Spin–orbit coupling is added to the collinear state by second variation. In r²SCAN the spin moments within atomic spheres are Mn 3.18, Cu 0.05, N −0.06 μB.", "The crystal and its order are cubic, so to second order in the coupling no direction is favoured. The fourth-order constant that is left isn't calculated. In a metal it is usually some hundredths of a MJ/m³, but can be much more where an atom has a large orbital moment.", "The remaining notes are on the crystal's structure and ground state.", "Learned potentials relaxed some other structures of this formula and put them higher, and DFT didn't calculate them, so one may still be lower.", "The magnetic order is undecided, since the lowest states are too close to rank with confidence."]}, "run_times": {"this_property": ["r²SCAN single point with force-theorem magnetic anisotropy (5 atoms, 686 k-points, spin-polarised): 13 s on 4 vCPUs (AMD EPYC)."]}}